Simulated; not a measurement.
{"formula": "Cu2VO5", "space_group": "Pnnm", "property": "infrared spectrum", "method": {"name": "r²SCAN, from the harmonic vibrations at Γ and the Born charges, with those charges from Berry phases, and with the electronic permittivity in HSE06", "program": "dft", "known_error": "In our tests of r²SCAN on 200 measured infrared and Raman lines of 41 crystals, half of the frequencies were within 1.6% and nine in ten within 7%, soft ones worst, but no intensity was compared with a measurement; none of those tests was on a magnet."}, "notes": ["In our tests HSE06's electronic permittivity was 5% below the measured one in MnO, and 7 to 25% below PBEsol+U's in four oxides.", "By symmetry, the optical modes are 14Ag + 14B1g + 10B2g + 10B3g, seen in Raman spectra alone; 8B1u + 14B2u + 14B3u, seen in infrared spectra alone; and 9Au, seen in neither.", "Only a few kinds of bond are examined in naming a mode's motion, so it may also stretch others.", "The lines are at their harmonic, transverse frequencies, and a negative one is imaginary. Stability away from Γ wasn't calculated. Intensities are areas, averaged over directions and for a mole of the formula as it's written. A relative one has the largest as 100, and is null where symmetry forbids the line. Brackets give the direction of the field that is absorbed. Only the main shares of the kinetic energy are given.", "The remaining notes are on the crystal's structure and ground state.", "r²SCAN can choose the wrong magnetic order, or give one to a crystal that really has none."], "caution": "Some of these results are doubtful; see the notes after them.", "values": {"infrared_active_lines": 36, "strongest_line_cm-1": null, "as_calculated_for_the_unstable_structure": {"strongest_line_cm-1": 820, "its_intensity_km_per_mol": 2042, "total_intensity_km_per_mol": 6918, "highest_polar_longitudinal_frequency_cm-1": 922, "lines": [{"frequency_cm-1": -109, "symmetry": "B2g", "relative_intensity": null, "raman_active": true, "kinetic_energy": "O 68%, Cu 32%"}, {"frequency_cm-1": -41, "symmetry": "B3g", "relative_intensity": null, "raman_active": true, "kinetic_energy": "Cu 59%, O 31%"}, {"frequency_cm-1": 37, "symmetry": "B1u (∥ c)", "relative_intensity": 0, "raman_active": false, "kinetic_energy": "O 87%"}, {"frequency_cm-1": 37, "symmetry": "Au", "relative_intensity": null, "raman_active": false, "kinetic_energy": "Cu 81%, O 19%"}, {"frequency_cm-1": 80, "symmetry": "Au", "relative_intensity": null, "raman_active": false, "kinetic_energy": "O 70%, V 25%"}, {"frequency_cm-1": 81, "symmetry": "B1u (∥ c)", "relative_intensity": 22, "raman_active": false, "kinetic_energy": "Cu 45%, O 33%, V 21%"}, {"frequency_cm-1": 90, "symmetry": "B2u (∥ b)", "relative_intensity": 0, "raman_active": false, "kinetic_energy": "Cu 66%, O 21%"}, {"frequency_cm-1": 91, "symmetry": "B2g", "relative_intensity": null, "raman_active": true, "kinetic_energy": "O 43%, Cu 34%, V 24%"}, {"frequency_cm-1": 94, "symmetry": "B3u (∥ a)", "relative_intensity": 0, "raman_active": false, "kinetic_energy": "Cu 69%, O 23%"}, {"frequency_cm-1": 95, "symmetry": "B3g", "relative_intensity": null, "raman_active": true, "kinetic_energy": "O 46%, Cu 27%, V 27%"}, {"frequency_cm-1": 108, "symmetry": "B2u (∥ b)", "relative_intensity": 0, "raman_active": false, "kinetic_energy": "Cu 45%, O 32%, V 23%"}, {"frequency_cm-1": 117, "symmetry": "B3u (∥ a)", "relative_intensity": 0, "raman_active": false, "kinetic_energy": "Cu 61%, O 38%"}, {"frequency_cm-1": 119, "symmetry": "B3g", "relative_intensity": null, "raman_active": true, "kinetic_energy": "Cu 80%, O 20%"}, {"frequency_cm-1": 124, "symmetry": "B2g", "relative_intensity": null, "raman_active": true, "kinetic_energy": "Cu 87%"}, {"frequency_cm-1": 125, "symmetry": "Au", "relative_intensity": null, "raman_active": false, "kinetic_energy": "Cu 79%, O 21%"}, {"frequency_cm-1": 131, "symmetry": "B2g", "relative_intensity": null, "raman_active": true, "kinetic_energy": "Cu 42%, O 36%, V 22%"}, {"frequency_cm-1": 137, "symmetry": "B1u (∥ c)", "relative_intensity": 0, "raman_active": false, "kinetic_energy": "Cu 59%, O 38%"}, {"frequency_cm-1": 146, "symmetry": "Ag", "relative_intensity": null, "raman_active": true, "kinetic_energy": "O 46%, Cu 31%, V 23%"}, {"frequency_cm-1": 152, "symmetry": "B2u (∥ b)", "relative_intensity": 0, "raman_active": false, "kinetic_energy": "Cu 54%, O 40%"}, {"frequency_cm-1": 154, "symmetry": "B3g", "relative_intensity": null, "raman_active": true, "kinetic_energy": "O 66%, Cu 31%"}, {"frequency_cm-1": 164, "symmetry": "B1g", "relative_intensity": null, "raman_active": true, "kinetic_energy": "O 57%, V 39%"}, {"frequency_cm-1": 166, "symmetry": "Ag", "relative_intensity": null, "raman_active": true, "kinetic_energy": "O 41%, V 37%, Cu 22%"}, {"frequency_cm-1": 167, "symmetry": "B3u (∥ a)", "relative_intensity": 2, "raman_active": false, "kinetic_energy": "Cu 41%, V 32%, O 27%"}, {"frequency_cm-1": 189, "symmetry": "Au", "relative_intensity": null, "raman_active": false, "kinetic_energy": "O 67%, V 27%"}, {"frequency_cm-1": 190, "symmetry": "B1g", "relative_intensity": null, "raman_active": true, "kinetic_energy": "Cu 77%, O 23%"}, {"frequency_cm-1": 196, "symmetry": "B2u (∥ b)", "relative_intensity": 3, "raman_active": false, "kinetic_energy": "O 53%, V 24%, Cu 23%"}, {"frequency_cm-1": 204, "symmetry": "B1g", "relative_intensity": null, "raman_active": true, "kinetic_energy": "O 55%, V 39%"}, {"frequency_cm-1": 215, "symmetry": "B3g", "relative_intensity": null, "raman_active": true, "kinetic_energy": "O 68%, Cu 23%"}, {"frequency_cm-1": 221, "symmetry": "Ag", "relative_intensity": null, "raman_active": true, "kinetic_energy": "Cu 51%, O 30%, V 18%"}, {"frequency_cm-1": 226, "symmetry": "B3u (∥ a)", "relative_intensity": 2, "raman_active": false, "kinetic_energy": "O 71%, V 15%"}, {"frequency_cm-1": 230, "symmetry": "B1g", "relative_intensity": null, "raman_active": true, "kinetic_energy": "O 69%, Cu 19%"}, {"frequency_cm-1": 235, "symmetry": "Ag", "relative_intensity": null, "raman_active": true, "kinetic_energy": "O 86%"}, {"frequency_cm-1": 236, "symmetry": "B2g", "relative_intensity": null, "raman_active": true, "kinetic_energy": "O 56%, Cu 43%"}, {"frequency_cm-1": 239, "symmetry": "B1u (∥ c)", "relative_intensity": 0, "raman_active": false, "kinetic_energy": "O 85%"}, {"frequency_cm-1": 246, "symmetry": "B3u (∥ a)", "relative_intensity": 0, "raman_active": false, "kinetic_energy": "O 47%, Cu 36%, V 16%"}, {"frequency_cm-1": 254, "symmetry": "Ag", "relative_intensity": null, "raman_active": true, "kinetic_energy": "O 64%, Cu 28%"}, {"frequency_cm-1": 255, "symmetry": "Au", "relative_intensity": null, "raman_active": false, "kinetic_energy": "O 92%"}, {"frequency_cm-1": 256, "symmetry": "B1g", "relative_intensity": null, "raman_active": true, "kinetic_energy": "O 53%, Cu 46%"}, {"frequency_cm-1": 267, "symmetry": "B2u (∥ b)", "relative_intensity": 3, "raman_active": false, "kinetic_energy": "O 49%, Cu 49%"}, {"frequency_cm-1": 271, "symmetry": "B3g", "relative_intensity": null, "raman_active": true, "kinetic_energy": "Cu 56%, O 34%"}, {"frequency_cm-1": 272, "symmetry": "B3u (∥ a)", "relative_intensity": 4, "raman_active": false, "kinetic_energy": "O 55%, Cu 37%"}, {"frequency_cm-1": 284, "symmetry": "Au", "relative_intensity": null, "raman_active": false, "kinetic_energy": "O 96%"}, {"frequency_cm-1": 287, "symmetry": "B2g", "relative_intensity": null, "raman_active": true, "kinetic_energy": "O 52%, Cu 45%"}, {"frequency_cm-1": 298, "symmetry": "Ag", "relative_intensity": null, "raman_active": true, "kinetic_energy": "O 54%, Cu 44%"}, {"frequency_cm-1": 303, "symmetry": "B2u (∥ b)", "relative_intensity": 3, "raman_active": false, "kinetic_energy": "O 62%, Cu 34%"}, {"frequency_cm-1": 310, "symmetry": "B3g", "relative_intensity": null, "raman_active": true, "kinetic_energy": "O 88%"}, {"frequency_cm-1": 312, "symmetry": "B2g", "relative_intensity": null, "raman_active": true, "kinetic_energy": "O 86%"}, {"frequency_cm-1": 315, "symmetry": "B1g", "relative_intensity": null, "raman_active": true, "kinetic_energy": "O 61%, Cu 38%"}, {"frequency_cm-1": 322, "symmetry": "B2u (∥ b)", "relative_intensity": 0, "raman_active": false, "kinetic_energy": "O 78%, Cu 18%"}, {"frequency_cm-1": 346, "symmetry": "B3u (∥ a)", "relative_intensity": 3, "raman_active": false, "kinetic_energy": "O 65%, Cu 30%"}, {"frequency_cm-1": 346, "symmetry": "B1u (∥ c)", "relative_intensity": 0, "raman_active": false, "kinetic_energy": "O 90%"}, {"frequency_cm-1": 359, "symmetry": "B1g", "relative_intensity": null, "raman_active": true, "kinetic_energy": "Cu 47%, O 35%, V 19%"}, {"frequency_cm-1": 360, "symmetry": "Ag", "relative_intensity": null, "raman_active": true, "kinetic_energy": "O 46%, Cu 46%"}, {"frequency_cm-1": 370, "symmetry": "B3u (∥ a)", "relative_intensity": 8, "raman_active": false, "kinetic_energy": "O 71%, V 19%"}, {"frequency_cm-1": 371, "symmetry": "B2u (∥ b)", "relative_intensity": 0, "raman_active": false, "kinetic_energy": "O 59%, V 27%"}, {"frequency_cm-1": 380, "symmetry": "Ag", "relative_intensity": null, "raman_active": true, "kinetic_energy": "O 58%, V 31%"}, {"frequency_cm-1": 396, "symmetry": "B1g", "relative_intensity": null, "raman_active": true, "kinetic_energy": "O 69%, Cu 22%"}, {"frequency_cm-1": 402, "symmetry": "B3u (∥ a)", "relative_intensity": 12, "raman_active": false, "kinetic_energy": "O 71%, Cu 16%"}, {"frequency_cm-1": 421, "symmetry": "B2u (∥ b)", "relative_intensity": 3, "raman_active": false, "kinetic_energy": "O 72%"}, {"frequency_cm-1": 427, "symmetry": "B1g", "relative_intensity": null, "raman_active": true, "kinetic_energy": "O 71%, V 16%"}, {"frequency_cm-1": 432, "symmetry": "Ag", "relative_intensity": null, "raman_active": true, "kinetic_energy": "O 49%, Cu 41%"}, {"frequency_cm-1": 453, "symmetry": "B1g", "relative_intensity": null, "raman_active": true, "kinetic_energy": "O 66%, Cu 20%"}, {"frequency_cm-1": 458, "symmetry": "B2u (∥ b)", "relative_intensity": 0, "raman_active": false, "kinetic_energy": "O 86%"}, {"frequency_cm-1": 462, "symmetry": "B3g", "relative_intensity": null, "raman_active": true, "kinetic_energy": "O 99%"}, {"frequency_cm-1": 464, "symmetry": "B2g", "relative_intensity": null, "raman_active": true, "kinetic_energy": "O 99%"}, {"frequency_cm-1": 465, "symmetry": "Ag", "relative_intensity": null, "raman_active": true, "kinetic_energy": "O 80%"}, {"frequency_cm-1": 486, "symmetry": "B3u (∥ a)", "relative_intensity": 50, "raman_active": false, "kinetic_energy": "O 79%, Cu 16%"}, {"frequency_cm-1": 513, "symmetry": "Au", "relative_intensity": null, "raman_active": false, "kinetic_energy": "O 96%"}, {"frequency_cm-1": 524, "symmetry": "B1u (∥ c)", "relative_intensity": 12, "raman_active": false, "kinetic_energy": "O 95%"}, {"frequency_cm-1": 573, "symmetry": "B3g", "relative_intensity": null, "raman_active": true, "kinetic_energy": "O 86%"}, {"frequency_cm-1": 574, "symmetry": "B2g", "relative_intensity": null, "raman_active": true, "kinetic_energy": "O 87%"}, {"frequency_cm-1": 596, "symmetry": "B3u (∥ a)", "relative_intensity": 0, "raman_active": false, "kinetic_energy": "O 78%, Cu 16%"}, {"frequency_cm-1": 600, "symmetry": "B2u (∥ b)", "relative_intensity": 4, "raman_active": false, "kinetic_energy": "O 78%, Cu 17%"}, {"frequency_cm-1": 624, "symmetry": "B1u (∥ c)", "relative_intensity": 12, "raman_active": false, "kinetic_energy": "O 77%, Cu 23%"}, {"frequency_cm-1": 624, "symmetry": "Au", "relative_intensity": null, "raman_active": false, "kinetic_energy": "O 77%, Cu 23%"}, {"frequency_cm-1": 633, "symmetry": "Ag", "relative_intensity": null, "raman_active": true, "kinetic_energy": "O 91%"}, {"frequency_cm-1": 636, "symmetry": "B1g", "relative_intensity": null, "raman_active": true, "kinetic_energy": "O 92%"}, {"frequency_cm-1": 682, "symmetry": "B2u (∥ b)", "relative_intensity": 80, "raman_active": false, "kinetic_energy": "O 71%, V 28%", "motion": "stretches V–O"}, {"frequency_cm-1": 689, "symmetry": "B3u (∥ a)", "relative_intensity": 3, "raman_active": false, "kinetic_energy": "O 74%, V 24%", "motion": "stretches V–O"}, {"frequency_cm-1": 725, "symmetry": "Ag", "relative_intensity": null, "raman_active": true, "kinetic_energy": "O 82%, V 16%", "motion": "stretches V–O"}, {"frequency_cm-1": 737, "symmetry": "B2u (∥ b)", "relative_intensity": 0, "raman_active": false, "kinetic_energy": "O 80%, V 16%", "motion": "stretches V–O"}, {"frequency_cm-1": 746, "symmetry": "B3u (∥ a)", "relative_intensity": 7, "raman_active": false, "kinetic_energy": "O 82%, V 15%", "motion": "stretches V–O"}, {"frequency_cm-1": 770, "symmetry": "B1g", "relative_intensity": null, "raman_active": true, "kinetic_energy": "O 82%, V 16%", "motion": "stretches V–O"}, {"frequency_cm-1": 774, "symmetry": "Ag", "relative_intensity": null, "raman_active": true, "kinetic_energy": "O 82%, V 17%", "motion": "stretches V–O"}, {"frequency_cm-1": 811, "symmetry": "B1g", "relative_intensity": null, "raman_active": true, "kinetic_energy": "O 81%, V 19%", "motion": "stretches V–O"}, {"frequency_cm-1": 817, "symmetry": "B2g", "relative_intensity": null, "raman_active": true, "kinetic_energy": "O 63%, V 36%", "motion": "stretches V–O"}, {"frequency_cm-1": 820, "symmetry": "B1u (∥ c)", "relative_intensity": 100, "raman_active": false, "kinetic_energy": "O 63%, V 36%", "motion": "stretches V–O"}, {"frequency_cm-1": 829, "symmetry": "Au", "relative_intensity": null, "raman_active": false, "kinetic_energy": "O 62%, V 37%", "motion": "stretches V–O"}, {"frequency_cm-1": 837, "symmetry": "B3g", "relative_intensity": null, "raman_active": true, "kinetic_energy": "O 62%, V 37%", "motion": "stretches V–O"}, {"frequency_cm-1": 891, "symmetry": "B3u (∥ a)", "relative_intensity": 1, "raman_active": false, "kinetic_energy": "O 88%", "motion": "stretches V–O"}, {"frequency_cm-1": 893, "symmetry": "Ag", "relative_intensity": null, "raman_active": true, "kinetic_energy": "O 91%", "motion": "stretches V–O"}, {"frequency_cm-1": 901, "symmetry": "B2u (∥ b)", "relative_intensity": 1, "raman_active": false, "kinetic_energy": "O 87%", "motion": "stretches V–O"}, {"frequency_cm-1": 905, "symmetry": "B1g", "relative_intensity": null, "raman_active": true, "kinetic_energy": "O 87%", "motion": "stretches V–O"}]}}, "structure": {"cell": {"a": 8.072, "b": 9.13, "c": 5.629}, "sites": [["Cu", "4e", 0, 0, 0.248], ["Cu", "4g", 0.3557, 0.1005, 0], ["V", "4g", 0.2685, 0.7449, 0], ["O", "4g", 0.1259, 0.07, 0], ["O", "4g", 0.3705, 0.5712, 0], ["O", "4g", 0.4069, 0.8947, 0], ["O", "8h", 0.1501, 0.7548, 0.2415]], "relaxed_in": "r²SCAN", "starting_structure": "a calculated one from the Alexandria database"}, "ground_state": {"method": "r²SCAN", "program": "dft", "energy_above_hull_meV_per_atom": 53, "magnetic_order": "antiferromagnetic"}, "notes_on_the_results": {"notes": ["Those differ slightly, which adds to the error of any difference between the runs, and can by itself fail a check.", "The second strongest line, at 682 cm⁻¹, is 80% as strong as the strongest, so a small error could make them change places. No line or strength counts as a value, since the structure is unstable.", "The Born charges, as means over directions and each element's atoms, are 2.33 for Cu, 3.52 for V and −1.64 for O. A line's dipole needn't follow from the mean Born charges, since their principal values run from 0.50 to 3.74 for Cu, from 1.45 to 4.82 for V and from −4.32 to 1.45 for O.", "An imaginary frequency means that in r²SCAN the crystal would distort along that vibration. Moving the atoms along the vibration at 109i cm⁻¹ would lower the space group to P2_1/c.", "The remaining notes are on the crystal's structure and ground state.", "Without a U, the gap in r²SCAN of a compound with moments on an open d shell can be several times too narrow."]}, "run_times": {"this_property": ["r²SCAN finite-difference Γ-point phonons with their ground state (32 atoms, 90 k-points, spin-polarised): 79 min on 16 vCPUs (Intel Xeon).", "r²SCAN single point with Berry-phase polarisation, 24 runs (32 atoms, 140 k-points, spin-polarised): 60 s to 5.0 min each on 16 vCPUs, summing to 69 min.", "r²SCAN single point with Berry-phase polarisation, 6 runs (32 atoms, 140 k-points, spin-polarised): 9.8 to 18 min each on 16 vCPUs (Intel Xeon), summing to 79 min.", "HSE06 single point (32 atoms, 24 k-points, spin-polarised): 4.6 min on 16 vCPUs (Intel Xeon).", "HSE06 DFPT permittivity and Born charges with their ground state (32 atoms, 24 k-points, further k-points of its own for the field's response, spin-polarised): 32 min on 32 vCPUs (Intel Xeon).", "Together these used 79 vCPU-hours."]}}